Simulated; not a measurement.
{"formula": "AgHg3As2Cl3", "space_group": "C2/c", "property": "electric field gradients and quadrupole couplings", "method": {"name": "r²SCAN+rVV10", "program": "dft", "known_error": "These runs use's own PAW data, which differ from the ground state's."}, "notes": ["The gradients are for atoms at rest. Vzz is the tensor's principal value of largest size. A coupling is the size of eQVzz/h, for the isotope's tabulated quadrupole moment Q (Stone, IAEA, INDC(NDS)-0833, 2021). A site's number counts its element's sites in the structure's order.", "Spin–orbit coupling is left out, which can move the gradients at and beside Hg. In our tests it moved some heavy elements' by next to nothing, and Bi's in Bi₂Se₃ by over half.", "The remaining notes are on the crystal's structure and ground state.", "r²SCAN+rVV10 puts Cu's and Ag's filled d levels too high, so such a compound's gap is typically 1 to 2 eV too narrow, and can close."], "caution": "Some of these results are doubtful; see the notes after them.", "structure": {"cell": {"a": 24.514, "b": 9.201, "c": 14.791, "beta": 123.91}, "sites": [["Ag", "4e", 0, 0.1407, 0.25], ["Ag", "8f", 0.17, 0.7193, 0.2739], ["Hg", "4a", 0, 0, 0], ["Hg", "4b", 0, 0.5, 0], ["Hg", "4e", 0, 0.689, 0.25], ["Hg", "8f", 0.1662, 0.0008, 0.5011], ["Hg", "8f", 0.1661, 0.209, 0.2488], ["Hg", "8f", 0.1692, 0.5016, 0.0046], ["As", "8f", 0.0673, 0.3643, 0.9501], ["As", "8f", 0.1001, 0.1431, 0.051], ["As", "8f", 0.2307, 0.1424, 0.4467], ["Cl", "4c", 0.25, 0.25, 0], ["Cl", "8f", 0.0624, 0.2444, 0.4391], ["Cl", "8f", 0.0769, 0.0782, 0.7486], ["Cl", "8f", 0.1131, 0.4861, 0.2515], ["Cl", "8f", 0.2366, 0.1116, 0.742]], "relaxed_in": "r²SCAN+rVV10", "starting_structure": "a measured one from the Crystallography Open Database"}, "values": {"sites": {"Ag1": {"Vzz_1e21_V_per_m2": -8.86, "asymmetry": 0.81}, "Ag2": {"Vzz_1e21_V_per_m2": -11.1, "asymmetry": 0.13}, "Hg1": {"Vzz_1e21_V_per_m2": -62.2, "asymmetry": 0.11, "Vzz_axis": "towards a neighbouring As", "isotope": "201Hg", "quadrupole_coupling_size_MHz": 582, "highest_NQR_line_MHz": 292}, "Hg2": {"Vzz_1e21_V_per_m2": -66.3, "asymmetry": 0.07, "Vzz_axis": "towards a neighbouring As", "isotope": "201Hg", "quadrupole_coupling_size_MHz": 621, "highest_NQR_line_MHz": 310}, "Hg3": {"Vzz_1e21_V_per_m2": -54.8, "asymmetry": 0.11, "Vzz_axis": "towards a neighbouring As", "isotope": "201Hg", "quadrupole_coupling_size_MHz": 513, "highest_NQR_line_MHz": 257}, "Hg4": {"Vzz_1e21_V_per_m2": -62.1, "asymmetry": 0.08, "Vzz_axis": "towards a neighbouring As", "isotope": "201Hg", "quadrupole_coupling_size_MHz": 581, "highest_NQR_line_MHz": 291}, "Hg5": {"Vzz_1e21_V_per_m2": -55.5, "asymmetry": 0.26, "Vzz_axis": "at 14° to its shortest bond (to As)", "isotope": "201Hg", "quadrupole_coupling_size_MHz": 519, "highest_NQR_line_MHz": 262}, "Hg6": {"Vzz_1e21_V_per_m2": -65.0, "asymmetry": 0.09, "Vzz_axis": "towards a neighbouring As", "isotope": "201Hg", "quadrupole_coupling_size_MHz": 608, "highest_NQR_line_MHz": 305}, "As1": {"Vzz_1e21_V_per_m2": 12.3, "asymmetry": 0.15, "isotope": "75As", "quadrupole_coupling_size_MHz": 92.2, "highest_NQR_line_MHz": 46.3}, "As2": {"Vzz_1e21_V_per_m2": 12.0, "asymmetry": 0.09, "isotope": "75As", "quadrupole_coupling_size_MHz": 90.3, "highest_NQR_line_MHz": 45.2}, "As3": {"Vzz_1e21_V_per_m2": 11.3, "asymmetry": 0.21, "isotope": "75As", "quadrupole_coupling_size_MHz": 85.3, "highest_NQR_line_MHz": 43.0}, "Cl1": {"Vzz_1e21_V_per_m2": 3.08, "asymmetry": 0.76, "isotope": "35Cl", "quadrupole_coupling_size_MHz": 6.09, "highest_NQR_line_MHz": 3.32}, "Cl2": {"Vzz_1e21_V_per_m2": 5.32, "asymmetry": 0.44, "isotope": "35Cl", "quadrupole_coupling_size_MHz": 10.5, "highest_NQR_line_MHz": 5.42}, "Cl3": {"Vzz_1e21_V_per_m2": 3.49, "asymmetry": 0.55, "isotope": "35Cl", "quadrupole_coupling_size_MHz": 6.89, "highest_NQR_line_MHz": 3.61}, "Cl4": {"Vzz_1e21_V_per_m2": 7.21, "asymmetry": 0.1, "isotope": "35Cl", "quadrupole_coupling_size_MHz": 14.2, "highest_NQR_line_MHz": 7.14}, "Cl5": {"Vzz_1e21_V_per_m2": 4.43, "asymmetry": 0.76, "isotope": "35Cl", "quadrupole_coupling_size_MHz": 8.75, "highest_NQR_line_MHz": 4.78}}}, "ground_state": {"method": "r²SCAN+rVV10", "program": "dft", "energy_above_hull_meV_per_atom": 0, "magnetic_order": "none"}, "notes_on_the_results": {"notes": ["We haven't compared a gradient at Hg1, Hg2, Hg3, Hg4, Hg5 and Hg6 with measurement, so the known error doesn't cover it.", "Where the asymmetry is near 1, Vzz's sign and axis say little."]}, "run_times": {"this_property": ["r²SCAN+rVV10 single point with electric field gradients (54 atoms, 36 k-points): 87 s on 16 vCPUs (Intel Xeon)."]}}